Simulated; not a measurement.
{"formula": "Ca4PdGa3", "space_group": "Pmm2", "property": "optical response and colour of a metal", "method": {"name": "r²SCAN", "program": "dft", "known_error": "In our tests on 21 metals, its reflectance near 633 nm missed the measured one by 4 percentage points in the median, but by 19 to 28 in copper, TiN and AuAl₂, and in an earlier test by 38 in VN."}, "notes": ["The spectrum is that of independent particles, without local fields or spin–orbit coupling. The free electrons' damping isn't calculated, but taken as 0.1 eV. The transitions between bands are smeared by 0.1 eV, and their lifetimes, which would smooth peaks and dips, are left out.", "A reflectance is a flat surface's at normal incidence, and the colour is that of its mirror reflection in daylight. They and ε are means over polarisations. The film is free-standing and has that mean ε, and the sunlight is AM1.5G. The sphere is far smaller than the wavelength, and a value for a range is a mean over photon energy.", "The lowest plasmon is taken as the first energy at which ε₁ rises through zero with an ε₂ under 2, or under 5 if that zero is sharp. The strongest peak of energy loss can lie far higher. Over 8 eV ε₁ often grazes zero, so the plasmon can be many eV wide, and another zero could have counted. Its energy hasn't been tested against measurement."], "values": {"unscreened_plasma_energy_of_free_electrons_eV": 3.44, "least_unscreened_plasma_energy_over_polarisations_eV": 1.79, "polarisation_of_plasmon_and_onset": "along a", "lowest_plasmon_eV": 11.08, "interband_onset_eV": null, "reflectance_percent": {"450 nm": 51, "550 nm": 59, "633 nm": 59, "650 nm": 59}, "permittivity_at_633_nm": {"ε1": -6.1, "ε2": 14}, "interband_ε2": {"0.5 eV": 45, "0.75 eV": 41, "1 eV": 33, "1.25 eV": 21, "1.5 eV": 15, "2 eV": 14, "3 eV": 6.5, "5 eV": 4.6}, "plasmonic_quality_−ε1/ε2_at_633_nm": 0.43, "colour_CIELAB": {"L*": 81, "a*": -1, "b*": 7, "C*": 7}, "sunlight_absorbed_by_an_opaque_piece_percent": 39, "daylight_through_a_10_nm_film_percent": 36, "width_of_hyperbolic_range_eV": 0.0, "absorption_of_a_small_sphere_in_water_um2_per_um3": {"400 to 700 nm": 30, "700 to 1350 nm": 6.7}, "mean_interband_ε2_from_800_to_2500_nm": 30}, "structure": {"cell": {"a": 4.231, "b": 4.333, "c": 11.168}, "sites": [["Ca", "1a", 0, 0, 0], ["Ca", "1b", 0, 0.5, 0.2911], ["Ca", "1c", 0.5, 0, 0.5081], ["Ca", "1d", 0.5, 0.5, 0.7905], ["Pd", "1a", 0, 0, 0.7046], ["Ga", "1b", 0, 0.5, 0.5888], ["Ga", "1c", 0.5, 0, 0.2153], ["Ga", "1d", 0.5, 0.5, 0.0783]], "relaxed_in": "r²SCAN", "starting_structure": "a calculated one from the Alexandria database"}, "ground_state": {"method": "r²SCAN", "program": "dft", "energy_above_hull_meV_per_atom": 26, "magnetic_order": "none"}, "notes_on_the_results": {"notes": ["The free electrons' plasma energy is 3.44 eV (4.6 along a, 3.4 along b and 1.8 along c). The plasmon is given for light polarised along a, where the crystal conducts best. That polarisation's ε₁ first rises through zero at 4.04 eV, but with an ε₂ of 3.7 that is too damped to count as a plasmon. With such a loss a zero counts only if its width is under a fifth of its energy, and this one's width is more than that energy. The lowest zero that is sharp, or has little loss, is the plasmon at 11.08 eV.", "For light polarised along a, the ε₂ of the transitions between bands is already over 1 at 0.3 eV, the lowest energy that is looked at, so no onset is given. A clear window, in which it stays under 1 just above the plasmon, is looked for only where the plasmon lies under 5 eV.", "At 633 nm, by axis, ε is −2.7 + 9.1i along a, −11 + 11i along b and −4.6 + 22i along c. Depending on the polarisation, it reflects 48% along a, 69% along b and 60% along c, a contrast of 21 points.", "The absorption of a small sphere of it in water has no strong, clear peak between 0.5 and 5 eV, but rises to 75 μm² per μm³ by 5 eV. The sphere's plasmon needs ε₁ near −3.5 and a small ε₂.", "From 3.82 eV to 5.54 eV, ε₁ is negative for one polarisation and positive for another, and that is the widest of several such stretches. But to count as hyperbolic it has to be larger in size than ε₂ in both, and no such range is 0.05 eV wide. Within that stretch it comes nearest at 5.05 eV, where ε is 0.87 + 4.1i along a, −1.1 + 5.0i along b and −0.45 + 4.8i along c."]}, "run_times": {"this_property": ["r²SCAN single point with independent-particle optics (8 atoms, 288 k-points, 144-point k-mesh for the optics, 132 bands, k·p interpolation between the k-points): 1.7 min on 4 vCPUs (AMD EPYC)."]}}